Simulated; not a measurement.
{"series": "On chlorides, heavier halides and chlorinated surfaces, a metal atom takes 2 NH₂ in exchange for the surface's halide", "what_changes": "the surface", "about": "These values are gathered from the members' own records, and the series may have further members that aren't given here. A pair of members is compared in the methods that have both. The methods disagree on it if two put it in opposite orders, each by more than any stated margin, and it's otherwise too close to tell if one is within that margin. Signs are counted likewise. A percentage is null where the mean size is within the margin. Agreement between methods doesn't show that they're right.", "quantities": [{"quantity": "the energy to take up the last ligand from its acid, in eV", "methods_and_checks": ["A model of a step in thermal atomic layer etching. Materials and reagents are varied systematically, so this pair needn't be a known or workable etch. Each value is the energy of its equation's right side less the left, so a large positive one is a very unfavourable step. What isn't in square brackets is a gas. Each gas is the one written molecule, though some would condense or form dimers, as those of Al and Ga do strongly. Plane-wave PAW DFT, with no zero-point terms. Learned potentials proposed the structures, r²SCAN+rVV10 converged them, and any other method is a single point on those. RPBE has no dispersion term, so can put a state that dispersion binds, as it does a large adsorbed molecule, far too high. This sort missed our check against the temperatures at which chlorosilanes and TiCl₄ begin to etch fluoride powders, which tests only an order. Over 17 cases, the energy of an atom's whole removal from one flat face in r²SCAN+rVV10 put 28 of 38 like pairs (74%) in the measured order, where the mark was 75% and chance gives 50%. Those cases rest on seven slabs, and no other ligand or sort of surface was tested. With two or more ligands on the atom, one search alone can miss a far lower form. "], "members": [{"member": "CuCl₂(001)", "note": "[Cu with 1 NH₂] + NH₃ → [Cu with 2 NH₂] + HCl. With 1 NH₂, 1 NH₂ lies under the surface, and no way there was calculated. So that state's energy isn't that of binding on top. In r²SCAN+rVV10 another spin of the surface lies within 0.3 eV, which the other methods didn't calculate and may prefer. With 2 NH₂, 1 NH₂ lies under the surface, and no way there was calculated. So that state's energy isn't that of binding on top. In the surface with 2 NH₂ on its Cu atom and 2 Cl fewer, the gap has all but closed in r²SCAN+rVV10, and the methods can differ much over that. HSE06-D3(BJ), RPBE and rev-vdW-DF2 are less sure here. Its own record lists a doubt.", "r²SCAN+rVV10": 0.61, "HSE06-D3(BJ)": 0.66, "RPBE": 0.44}, {"member": "GaN(0001), with three Cl for every four top Ga atoms", "note": "[Ga with 1 NH₂] + NH₃ → [Ga with 2 NH₂] + HCl. With 1 NH₂, 1 of the surface's own Cl has gone to a new site, and that state's energy includes this, on which the methods can differ much. By a learned potential, the surface with 2 NH₂ on its Ga atom and 2 Cl fewer is metastable by about 0.4 eV. Its own record lists a doubt.", "r²SCAN+rVV10": 0.66, "HSE06-D3(BJ)": 0.73, "rev-vdW-DF2": 0.64, "RPBE": 0.62, "ωB97M-V": 0.68}, {"member": "LaCl₃(10-10)", "note": "[La with 1 NH₂] + NH₃ → [La with 2 NH₂] + HCl.", "r²SCAN+rVV10": 1.33, "HSE06-D3(BJ)": 1.36, "rev-vdW-DF2": 1.27, "RPBE": 1.25, "ωB97M-V": 1.33}, {"member": "MgCl₂(10-14)", "note": "[Mg with 1 NH₂] + NH₃ → [Mg with 2 NH₂] + HCl.", "r²SCAN+rVV10": 1.09, "HSE06-D3(BJ)": 1.1, "rev-vdW-DF2": 0.99, "RPBE": 0.99, "ωB97M-V": 1.05}, {"member": "MnCl₂(10-14)", "note": "[Mn with 1 NH₂] + NH₃ → [Mn with 2 NH₂] + HCl.", "r²SCAN+rVV10": 1.06, "HSE06-D3(BJ)": 1.08, "rev-vdW-DF2": 0.96, "RPBE": 0.96, "ωB97M-V": 1.05}, {"member": "NiCl₂(10-14)", "note": "[Ni with 1 NH₂] + NH₃ → [Ni with 2 NH₂] + HCl. HSE06-D3(BJ), RPBE and rev-vdW-DF2 are less sure here.", "r²SCAN+rVV10": 0.87, "HSE06-D3(BJ)": 0.88, "rev-vdW-DF2": 0.78, "RPBE": 0.79}, {"member": "chlorinated monoclinic HfO₂(-111), with 9.2 Cl per nm²", "note": "No reliable value was found."}]}, {"quantity": "the energy for the atom to leave with its ligands, in eV", "methods_and_checks": ["A model of a step in thermal atomic layer etching. Materials and reagents are varied systematically, so this pair needn't be a known or workable etch. Each value is the energy of its equation's right side less the left, so a large positive one is a very unfavourable step. What isn't in square brackets is a gas. Each gas is the one written molecule, though some would condense or form dimers, as those of Al and Ga do strongly. Plane-wave PAW DFT, with no zero-point terms. Learned potentials proposed the structures, r²SCAN+rVV10 converged them, and any other method is a single point on those. RPBE has no dispersion term, so can put a state that dispersion binds, as it does a large adsorbed molecule, far too high. This sort missed our check against the temperatures at which chlorosilanes and TiCl₄ begin to etch fluoride powders, which tests only an order. Over 17 cases, the energy of an atom's whole removal from one flat face in r²SCAN+rVV10 put 28 of 38 like pairs (74%) in the measured order, where the mark was 75% and chance gives 50%. Those cases rest on seven slabs, and no other ligand or sort of surface was tested. With two or more ligands on the atom, one search alone can miss a far lower form. "], "members": [{"member": "CuCl₂(001)", "note": "[Cu with 2 NH₂] → [vacancy] + Cu(NH₂)₂. In r²SCAN+rVV10 another spin of the surface lies within 0.3 eV, which the other methods didn't calculate and may prefer. With 2 NH₂, 1 NH₂ lies under the surface, and no way there was calculated. So that state's energy isn't that of binding on top. In the surface with 2 NH₂ on its Cu atom and 2 Cl fewer, the gap has all but closed in r²SCAN+rVV10, and the methods can differ much over that. HSE06-D3(BJ), RPBE and rev-vdW-DF2 are less sure here. Its own record lists a doubt.", "r²SCAN+rVV10": 3.9, "HSE06-D3(BJ)": 4.07, "rev-vdW-DF2": 3.21, "RPBE": 1.8}, {"member": "LaCl₃(10-10)", "note": "[La with 2 NH₂] → [vacancy] + LaCl(NH₂)₂.", "r²SCAN+rVV10": 5.28, "HSE06-D3(BJ)": 5.36, "rev-vdW-DF2": 4.8, "RPBE": 2.56, "ωB97M-V": 5.72}, {"member": "MgCl₂(10-14)", "note": "[Mg with 2 NH₂] → [vacancy] + Mg(NH₂)₂.", "r²SCAN+rVV10": 4.39, "HSE06-D3(BJ)": 4.45, "rev-vdW-DF2": 4.06, "RPBE": 3.05, "ωB97M-V": 4.37}, {"member": "MnCl₂(10-14)", "note": "[Mn with 2 NH₂] → [vacancy] + Mn(NH₂)₂.", "r²SCAN+rVV10": 3.51, "HSE06-D3(BJ)": 3.72, "rev-vdW-DF2": 2.94, "RPBE": 1.81, "ωB97M-V": 3.84}, {"member": "NiCl₂(10-14)", "note": "[Ni with 2 NH₂] → [vacancy] + Ni(NH₂)₂. In r²SCAN+rVV10 another spin of Ni(NH₂)₂ lies within 0.3 eV, which the other methods didn't calculate and may prefer. HSE06-D3(BJ), RPBE and rev-vdW-DF2 are less sure here.", "r²SCAN+rVV10": 3.93, "HSE06-D3(BJ)": 3.82, "rev-vdW-DF2": 3.0, "RPBE": 1.81}, {"member": "chlorinated monoclinic HfO₂(-111), with 9.2 Cl per nm²", "note": "No reliable value was found."}], "agreement": {"margin": 0.03, "all methods but RPBE": {"on_each_member's_sign": {"agree": 5, "disagree": 0}, "on_each_pair's_order": {"agree": 9, "disagree": 0, "too_close_to_tell": 1}}, "all methods": {"on_each_member's_sign": {"agree": 5, "disagree": 0}, "on_each_pair's_order": {"agree": 6, "disagree": 1, "too_close_to_tell": 3}}, "HSE06-D3(BJ) against r²SCAN+rVV10": {"on_each_member's_sign": {"agree": 5, "disagree": 0}, "on_each_pair's_order": {"agree": 9, "disagree": 0, "too_close_to_tell": 1}, "mean_difference": 0.082, "mean_absolute_difference_as_percent_of_the_mean_size": 3.0, "mean_absolute_difference_in_changes_between_members_as_percent_of_their_mean_size": 18.6}, "rev-vdW-DF2 against r²SCAN+rVV10": {"on_each_member's_sign": {"agree": 5, "disagree": 0}, "on_each_pair's_order": {"agree": 9, "disagree": 0, "too_close_to_tell": 1}, "mean_difference": -0.6, "mean_absolute_difference_as_percent_of_the_mean_size": 14.3, "mean_absolute_difference_in_changes_between_members_as_percent_of_their_mean_size": 35.0}, "ωB97M-V against r²SCAN+rVV10": {"on_each_member's_sign": {"agree": 3, "disagree": 0}, "on_each_pair's_order": {"agree": 3, "disagree": 0}, "mean_difference": 0.25, "mean_absolute_difference_as_percent_of_the_mean_size": 6.0, "mean_absolute_difference_in_changes_between_members_as_percent_of_their_mean_size": 26.0}, "RPBE against r²SCAN+rVV10": {"on_each_member's_sign": {"agree": 5, "disagree": 0}, "on_each_pair's_order": {"agree": 6, "disagree": 1, "too_close_to_tell": 3}, "mean_difference": -2.0, "mean_absolute_difference_as_percent_of_the_mean_size": 47.5, "mean_absolute_difference_in_changes_between_members_as_percent_of_their_mean_size": 78.9}}}, {"quantity": "the energy of the whole removal from this site, in eV", "methods_and_checks": ["A model of a step in thermal atomic layer etching. Materials and reagents are varied systematically, so this pair needn't be a known or workable etch. Each value is the energy of its equation's right side less the left, so a large positive one is a very unfavourable step. What isn't in square brackets is a gas. Each gas is the one written molecule, though some would condense or form dimers, as those of Al and Ga do strongly. Plane-wave PAW DFT, with no zero-point terms. Learned potentials proposed the structures, r²SCAN+rVV10 converged them, and any other method is a single point on those. RPBE has no dispersion term, so can put a state that dispersion binds, as it does a large adsorbed molecule, far too high. This sort missed our check against the temperatures at which chlorosilanes and TiCl₄ begin to etch fluoride powders, which tests only an order. Over 17 cases, the energy of an atom's whole removal from one flat face in r²SCAN+rVV10 put 28 of 38 like pairs (74%) in the measured order, where the mark was 75% and chance gives 50%. Those cases rest on seven slabs, and no other ligand or sort of surface was tested. With two or more ligands on the atom, one search alone can miss a far lower form. "], "members": [{"member": "CuCl₂(001)", "note": "[surface] + 2 NH₃ → [vacancy] + Cu(NH₂)₂ + 2 HCl. HSE06-D3(BJ), RPBE and rev-vdW-DF2 are less sure here. Its own record lists a doubt.", "r²SCAN+rVV10": 5.05, "HSE06-D3(BJ)": 5.32, "rev-vdW-DF2": 4.11, "RPBE": 2.67}, {"member": "LaCl₃(10-10)", "note": "[surface] + 2 NH₃ → [vacancy] + LaCl(NH₂)₂ + 2 HCl.", "r²SCAN+rVV10": 7.86, "HSE06-D3(BJ)": 7.99, "rev-vdW-DF2": 7.25, "RPBE": 4.98, "ωB97M-V": 8.29}, {"member": "MgCl₂(10-14)", "note": "[surface] + 2 NH₃ → [vacancy] + Mg(NH₂)₂ + 2 HCl.", "r²SCAN+rVV10": 6.48, "HSE06-D3(BJ)": 6.56, "rev-vdW-DF2": 5.96, "RPBE": 4.96, "ωB97M-V": 6.39}, {"member": "MnCl₂(10-14)", "note": "[surface] + 2 NH₃ → [vacancy] + Mn(NH₂)₂ + 2 HCl.", "r²SCAN+rVV10": 5.55, "HSE06-D3(BJ)": 5.8, "rev-vdW-DF2": 4.79, "RPBE": 3.66, "ωB97M-V": 5.86}, {"member": "NiCl₂(10-14)", "note": "[surface] + 2 NH₃ → [vacancy] + Ni(NH₂)₂ + 2 HCl. In r²SCAN+rVV10 another spin of Ni(NH₂)₂ lies within 0.3 eV, which the other methods didn't calculate and may prefer. RPBE and rev-vdW-DF2 are less sure here.", "r²SCAN+rVV10": 5.53, "HSE06-D3(BJ)": 5.43, "rev-vdW-DF2": 4.46, "RPBE": 3.25, "ωB97M-V": 5.59}, {"member": "chlorinated monoclinic HfO₂(-111), with 9.2 Cl per nm²", "note": "[surface] + 2 NH₃ → [vacancy] + HfCl₂(NH₂)₂ + 2 HCl. It starts from a rebuilt surface, 0.76 eV below the prepared one in r²SCAN+rVV10, in which the Hf atom has already come out onto the surface, 3.2 Å from its site, and has 5 Cl and 1 O as neighbours. Some O and Cl have also changed sites. Around the vacancy, 1 of the surface's own O has changed site. That state's energy includes this, on which the methods can differ much. Its own record lists a doubt.", "r²SCAN+rVV10": 4.2, "HSE06-D3(BJ)": 4.43, "rev-vdW-DF2": 3.68, "RPBE": 1.9, "ωB97M-V": 4.33}], "agreement": {"margin": 0.03, "all methods but RPBE": {"on_each_member's_sign": {"agree": 6, "disagree": 0}, "on_each_pair's_order": {"agree": 14, "disagree": 0, "too_close_to_tell": 1}}, "all methods": {"on_each_member's_sign": {"agree": 6, "disagree": 0}, "on_each_pair's_order": {"agree": 13, "disagree": 0, "too_close_to_tell": 2}}, "HSE06-D3(BJ) against r²SCAN+rVV10": {"on_each_member's_sign": {"agree": 6, "disagree": 0}, "on_each_pair's_order": {"agree": 14, "disagree": 0, "too_close_to_tell": 1}, "mean_difference": 0.143, "mean_absolute_difference_as_percent_of_the_mean_size": 3.1, "mean_absolute_difference_in_changes_between_members_as_percent_of_their_mean_size": 10.9}, "rev-vdW-DF2 against r²SCAN+rVV10": {"on_each_member's_sign": {"agree": 6, "disagree": 0}, "on_each_pair's_order": {"agree": 14, "disagree": 0, "too_close_to_tell": 1}, "mean_difference": -0.737, "mean_absolute_difference_as_percent_of_the_mean_size": 12.7, "mean_absolute_difference_in_changes_between_members_as_percent_of_their_mean_size": 18.4}, "ωB97M-V against r²SCAN+rVV10": {"on_each_member's_sign": {"agree": 5, "disagree": 0}, "on_each_pair's_order": {"agree": 9, "disagree": 0, "too_close_to_tell": 1}, "mean_difference": 0.168, "mean_absolute_difference_as_percent_of_the_mean_size": 3.4, "mean_absolute_difference_in_changes_between_members_as_percent_of_their_mean_size": 15.6}, "RPBE against r²SCAN+rVV10": {"on_each_member's_sign": {"agree": 6, "disagree": 0}, "on_each_pair's_order": {"agree": 13, "disagree": 0, "too_close_to_tell": 2}, "mean_difference": -2.21, "mean_absolute_difference_as_percent_of_the_mean_size": 38.2, "mean_absolute_difference_in_changes_between_members_as_percent_of_their_mean_size": 36.7}}}, {"quantity": "the energy of the whole removal from the bulk crystal, in eV", "methods_and_checks": ["A model of a step in thermal atomic layer etching. Materials and reagents are varied systematically, so this pair needn't be a known or workable etch. Each value is the energy of its equation's right side less the left, so a large positive one is a very unfavourable step. What isn't in square brackets is a gas. Each gas is the one written molecule, though some would condense or form dimers, as those of Al and Ga do strongly. Plane-wave PAW DFT, with no zero-point terms. Learned potentials proposed the structures, r²SCAN+rVV10 converged them, and any other method is a single point on those. RPBE has no dispersion term, so can put a state that dispersion binds, as it does a large adsorbed molecule, far too high. This sort missed our check against the temperatures at which chlorosilanes and TiCl₄ begin to etch fluoride powders, which tests only an order. Over 17 cases, the energy of an atom's whole removal from one flat face in r²SCAN+rVV10 put 28 of 38 like pairs (74%) in the measured order, where the mark was 75% and chance gives 50%. Those cases rest on seven slabs, and no other ligand or sort of surface was tested. With two or more ligands on the atom, one search alone can miss a far lower form. "], "members": [{"member": "CuCl₂(001)", "note": "[Cu's share of the crystal] + 2 NH₃ → Cu(NH₂)₂ + 2 HCl. It doesn't depend on the face. Its own record lists a doubt.", "r²SCAN+rVV10": 3.49, "HSE06-D3(BJ)": 3.72, "rev-vdW-DF2": 2.88, "RPBE": 1.95}, {"member": "LaCl₃(10-10)", "note": "[La's share of the crystal] + 2 NH₃ → LaCl(NH₂)₂ + 2 HCl. It doesn't depend on the face.", "r²SCAN+rVV10": 6.42, "HSE06-D3(BJ)": 6.54, "rev-vdW-DF2": 5.93, "RPBE": 4.27, "ωB97M-V": 6.64}, {"member": "MgCl₂(10-14)", "note": "[Mg's share of the crystal] + 2 NH₃ → Mg(NH₂)₂ + 2 HCl. It doesn't depend on the face.", "r²SCAN+rVV10": 5.8, "HSE06-D3(BJ)": 5.87, "rev-vdW-DF2": 5.3, "RPBE": 4.5, "ωB97M-V": 5.7}, {"member": "MnCl₂(10-14)", "note": "[Mn's share of the crystal] + 2 NH₃ → Mn(NH₂)₂ + 2 HCl. It doesn't depend on the face.", "r²SCAN+rVV10": 5.03, "HSE06-D3(BJ)": 5.2, "rev-vdW-DF2": 4.38, "RPBE": 3.45, "ωB97M-V": 5.24}, {"member": "NiCl₂(10-14)", "note": "[Ni's share of the crystal] + 2 NH₃ → Ni(NH₂)₂ + 2 HCl. In r²SCAN+rVV10 another spin of Ni(NH₂)₂ lies within 0.3 eV, which the other methods didn't calculate and may prefer. It doesn't depend on the face.", "r²SCAN+rVV10": 4.72, "HSE06-D3(BJ)": 4.69, "rev-vdW-DF2": 3.74, "RPBE": 2.75, "ωB97M-V": 4.75}], "agreement": {"margin": 0.03, "all methods but RPBE": {"on_each_member's_sign": {"agree": 5, "disagree": 0}, "on_each_pair's_order": {"agree": 10, "disagree": 0}}, "all methods": {"on_each_member's_sign": {"agree": 5, "disagree": 0}, "on_each_pair's_order": {"agree": 9, "disagree": 1}}, "HSE06-D3(BJ) against r²SCAN+rVV10": {"on_each_member's_sign": {"agree": 5, "disagree": 0}, "on_each_pair's_order": {"agree": 10, "disagree": 0}, "mean_difference": 0.112, "mean_absolute_difference_as_percent_of_the_mean_size": 2.4, "mean_absolute_difference_in_changes_between_members_as_percent_of_their_mean_size": 8.9}, "rev-vdW-DF2 against r²SCAN+rVV10": {"on_each_member's_sign": {"agree": 5, "disagree": 0}, "on_each_pair's_order": {"agree": 10, "disagree": 0}, "mean_difference": -0.646, "mean_absolute_difference_as_percent_of_the_mean_size": 12.7, "mean_absolute_difference_in_changes_between_members_as_percent_of_their_mean_size": 16.3}, "ωB97M-V against r²SCAN+rVV10": {"on_each_member's_sign": {"agree": 4, "disagree": 0}, "on_each_pair's_order": {"agree": 6, "disagree": 0}, "mean_difference": 0.09, "mean_absolute_difference_as_percent_of_the_mean_size": 2.5, "mean_absolute_difference_in_changes_between_members_as_percent_of_their_mean_size": 19.4}, "RPBE against r²SCAN+rVV10": {"on_each_member's_sign": {"agree": 5, "disagree": 0}, "on_each_pair's_order": {"agree": 9, "disagree": 1}, "mean_difference": -1.71, "mean_absolute_difference_as_percent_of_the_mean_size": 33.5, "mean_absolute_difference_in_changes_between_members_as_percent_of_their_mean_size": 30.7}}}]}